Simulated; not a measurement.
{"material": "Zr₂Si on ZnO(0001)", "family": "contacts to zinc oxide and gallium oxide", "design": {"semiconductor": "ZnO", "face": "(0001)", "contact": "Zr2Si"}, "name": "Zr₂Si on ZnO(0001)", "semiconductor": "ZnO", "semiconductor_face": "(0001)", "contact": "Zr2Si", "contact_structure": "relaxed from COD 2310931", "contact_space_group": "I4/mcm", "spin": "none, so any magnetic order is left out", "terminating_element": null, "segregated_element": null, "method": "Periodic cells of alternating semiconductor and contact, each with two interfaces and its own orientation of the contact, which takes the strain. The learned potential PET-MAD chose each cell's endings and arrangement. Our DFT code then relaxed all but the semiconductor's middle in r²SCAN (PAW, 480 eV). A barrier joins r²SCAN's Fermi level to the bulk's HSE06 band edges through the electrostatic potential in that middle, with spin–orbit coupling in the valence edge. It is the named face's, and the interface energy is the mean of that face's and the opposite one's. The interface energy is against the bulk semiconductor and the strained contact, whose strain energy is the learned potential's, at the chemical potentials given, which are in the middle of any range that is left free, and against the pure element for any added atoms. That with no reservoir has each cell at the potentials that favour it least, of those that the two crystals allow. A relaxation has settled once its forces are under 0.12 eV/Å and the next step promises under 0.03 eV, or once they are under 0.35 eV/Å and two steps have gained under 0.03 eV.", "check_against_measurements": {"summary": "This method failed its comparison with measurements on such contacts. Against published electron barriers of 28 contacts on ZnO and β-Ga₂O₃, it was 0.57 eV off (root mean square), and 0.28 eV too low on average. The difference between two contacts was 0.75 eV off, which is worse than the 0.25 eV of predicting none, as it makes barriers vary with the metal far more than measured ones do. Compounds and interface energies are unchecked. That comparison came before the search was made to favour stoichiometric faces, and a rerun of most of its cases was still worse than predicting none. The calculated gaps of ZnO and β-Ga₂O₃ are only 2.50 and 4.19 eV, against a measured 3.35 (as quoted in Allen's thesis, University of Canterbury, 2008) and 4.88 (as quoted by Mock et al., Physical Review B 96, 245205, 2017), so hole barriers are probably too low. So these values are this method's, and aren't known to be a real contact's.", "properties": {}}, "notes": ["on this polar face the barrier is rough, as the potential's slope in the semiconductor's middle is followed in a straight line to the face", "every interface is clean and at 0 K; the search lets the outer 3 to 4 Å of each crystal mix, which for a reactive metal can take up most or all of the contact, as that may be only 11 Å thick", "the search is short and can miss the lowest arrangement, and the barriers have no image lowering or band bending", "the k-mesh is shifted to leave out the zone's centre, so states at a band's very edge aren't sampled; a negative barrier means that the Fermi level lies in the band, and its size is rough", "VASP supplied the band edges' small steps from the k-mesh to the true extrema, and the spin–orbit shift", "in choosing the cells, any more or less O than a stoichiometric face has was priced at whichever end of the semiconductor's range of chemical potentials favours it least", "the search could add or remove outer atoms, so the element that meets the contact needn't be the one that usually ends this face"], "caution": "Some of these results are doubtful; see the notes after them.", "electron_barrier_eV": -0.39, "hole_barrier_eV": 2.89, "hse06_band_gap_eV": 2.5, "interface_energy_J_per_m2": -6.27, "interface_energy_with_no_reservoir_J_per_m2": -2.65, "values_are": "means over the cells", "cells_without_a_result": 0, "barrier_standard_error_eV": 0.27, "barrier_standard_error_is": "from the 0.27 eV by which such a contact's cells usually scatter", "chemical_potentials_against_the_elements_eV": {"Zn": -1.64, "O": -1.64, "Zr": -0.63, "Si": -1.25}, "cells": [{"contact_face": "(110)", "contact_strains_percent": [5.9, 3.6], "area_angstrom2": 27.3, "formula": "O30Si4Zn24Zr12", "electron_barrier_eV": -0.39, "hole_barrier_eV": 2.89, "interface_energy_J_per_m2": -6.27, "rough_electron_barrier_at_the_opposite_face_eV": -0.18, "depth_of_the_deepest_atom_whose_bonding_differs_from_the_bulks_angstrom": 5.4, "k_mesh": [6, 6, 1], "largest_force_eV_per_angstrom": 0.176, "relaxation_settled": true, "thickest_mixed_layer_angstrom": 2.9, "contact_atoms": 16, "contact_atoms_over_3.6_angstrom_from_the_semiconductors": 3, "structure_from_the_learned_potential": {"lattice_angstrom": [[0.0, 5.61, 0.0], [-4.858, -2.805, 0.0], [-0.38, -2.281, 34.884]], "species": ["Zr", "O", "O", "Zr", "Zr", "O", "O", "O", "Zn", "Zn", "Zn", "O", "O", "O", "Zn", "Zn", "Zn", "O", "O", "O", "Zn", "Zn", "Zn", "O", "O", "O", "Zn", "Zn", "Zn", "O", "O", "O", "Zn", "Zn", "Zn", "O", "O", "O", "Zn", "Zn", "Zn", "O", "O", "O", "Zn", "Zn", "Zn", "Zn", "Zn", "Zn", "O", "O", "Zr", "Zr", "O", "O", "O", "Zr", "O", "O", "Zr", "Zr", "Si", "Si", "Zr", "Zr", "Zr", "Zr", "Si", "Si"], "cartesian_positions_angstrom": [[-4.547, 1.113, -14.378], [-2.8, 2.129, -13.786], [-0.666, 3.363, -12.773], [-2.762, 3.922, -12.663], [-1.23, 1.268, -12.658], [-2.091, -0.166, -11.474], [-4.432, -1.717, -11.472], [-2.147, 2.51, -11.073], [-1.13, 4.482, -10.071], [-4.771, -0.414, -10.06], [-3.544, 1.706, -10.061], [-1.64, -0.932, -8.196], [-0.006, 1.85, -8.188], [-3.222, 1.88, -8.113], [-3.235, -0.008, -7.501], [-0.008, 0.003, -7.502], [-1.619, 2.805, -7.497], [-3.239, -0.003, -5.546], [-0.004, 0.003, -5.547], [-1.616, 2.808, -5.54], [0.0, 1.87, -4.895], [-1.62, 4.675, -4.894], [-3.24, 1.87, -4.902], [0.0, 1.87, -2.929], [-1.619, 4.675, -2.929], [-3.239, 1.87, -2.929], [-3.239, 0.0, -2.296], [0.0, 0.0, -2.296], [-1.619, 2.805, -2.296], [-3.239, 0.0, -0.316], [0.0, 0.0, -0.316], [-1.619, 2.805, -0.316], [0.0, 1.87, 0.316], [-1.619, 4.675, 0.316], [-3.239, 1.87, 0.316], [0.0, 1.87, 2.296], [-1.619, 4.675, 2.296], [-3.239, 1.87, 2.296], [-3.239, 0.0, 2.929], [0.0, 0.0, 2.929], [-1.619, 2.805, 2.929], [-3.259, 0.017, 4.945], [0.018, 0.01, 4.909], [-1.627, 2.781, 4.93], [0.002, 1.858, 5.756], [-1.613, 4.672, 5.264], [-3.252, 1.878, 5.708], [-3.496, 0.431, 7.913], [-1.255, 1.801, 7.941], [-3.513, 3.47, 7.836], [-0.285, 3.255, 9.164], [-0.395, 0.705, 9.669], [-1.529, 4.69, 9.792], [-0.113, 2.159, 11.076], [-2.933, 0.022, 11.101], [-2.073, 2.999, 11.149], [-0.158, 4.389, 11.569], [-3.248, 1.85, 12.582], [-1.297, 1.084, 12.631], [-3.812, -1.716, 12.633], [-1.856, -0.972, 12.872], [-0.089, 1.651, 14.347], [-2.474, 3.03, 15.223], [-0.052, 4.451, 15.143], [-2.532, 0.207, 15.969], [-0.81, 2.978, 17.451], [-4.167, 3.124, 17.455], [-2.552, 0.204, 18.93], [-0.161, 4.493, 19.721], [-2.498, 2.942, 19.714]]}, "structure_relaxed_in_r2scan": {"lattice_angstrom": [[0.0, 5.61, 0.0], [-4.858, -2.805, 0.0], [-0.305, -2.296, 34.847]], "species": ["Zr", "O", "O", "Zr", "Zr", "O", "O", "O", "Zn", "Zn", "Zn", "O", "O", "O", "Zn", "Zn", "Zn", "O", "O", "O", "Zn", "Zn", "Zn", "O", "O", "O", "Zn", "Zn", "Zn", "O", "O", "O", "Zn", "Zn", "Zn", "O", "O", "O", "Zn", "Zn", "Zn", "O", "O", "O", "Zn", "Zn", "Zn", "Zn", "Zn", "Zn", "O", "O", "Zr", "Zr", "O", "O", "O", "Zr", "O", "O", "Zr", "Zr", "Si", "Si", "Zr", "Zr", "Zr", "Zr", "Si", "Si"], "cartesian_positions_angstrom": [[-4.551, 1.117, -14.392], [-2.9, 2.085, -13.581], [-0.679, 3.38, -12.773], [-2.725, 3.964, -12.673], [-1.203, 1.302, -12.641], [-2.079, -0.124, -11.437], [-4.393, -1.721, -11.46], [-2.03, 2.577, -10.913], [-1.168, 4.438, -10.088], [-4.809, -0.434, -10.077], [-3.514, 1.707, -10.089], [-1.635, -0.938, -8.188], [-0.001, 1.845, -8.186], [-3.215, 1.876, -8.095], [-3.238, -0.006, -7.515], [-0.0, -0.011, -7.517], [-1.612, 2.801, -7.498], [-3.237, -0.007, -5.546], [-0.002, -0.0, -5.548], [-1.61, 2.806, -5.533], [0.005, 1.866, -4.897], [-1.617, 4.676, -4.896], [-3.238, 1.868, -4.907], [0.0, 1.87, -2.929], [-1.619, 4.675, -2.929], [-3.239, 1.87, -2.929], [-3.239, 0.0, -2.296], [0.0, 0.0, -2.296], [-1.619, 2.805, -2.296], [-3.239, 0.0, -0.316], [0.0, 0.0, -0.316], [-1.619, 2.805, -0.316], [0.0, 1.87, 0.316], [-1.619, 4.675, 0.316], [-3.239, 1.87, 0.316], [0.0, 1.87, 2.296], [-1.619, 4.675, 2.296], [-3.239, 1.87, 2.296], [-3.239, 0.0, 2.929], [0.0, 0.0, 2.929], [-1.619, 2.805, 2.929], [-3.285, 0.008, 4.927], [-0.026, 0.014, 4.898], [-1.652, 2.784, 4.927], [-0.031, 1.86, 5.741], [-1.644, 4.673, 5.321], [-3.292, 1.88, 5.677], [-3.47, 0.468, 7.91], [-1.224, 1.761, 7.964], [-3.499, 3.477, 7.795], [-0.242, 3.263, 9.142], [-0.318, 0.702, 9.704], [-1.507, 4.698, 9.761], [-0.086, 2.177, 11.089], [-2.9, 0.032, 11.067], [-2.046, 3.016, 11.119], [-0.131, 4.391, 11.594], [-3.22, 1.898, 12.554], [-1.271, 1.101, 12.617], [-3.782, -1.694, 12.619], [-1.836, -0.922, 12.857], [-0.063, 1.586, 14.361], [-2.419, 3.045, 15.198], [-0.059, 4.427, 15.118], [-2.497, 0.205, 15.992], [-0.803, 2.952, 17.418], [-4.15, 3.08, 17.437], [-2.51, 0.204, 18.951], [-0.132, 4.458, 19.714], [-2.457, 2.942, 19.704]]}}], "notes_on_the_results": {"notes": ["in cell 1 one or more of the contact's atoms have at least four O neighbours, as in their oxide, which the mixed layer's thickness can miss; the barrier is that of this reacted interface", "in cell 1 the two interfaces together hold much more O than the semiconductor's formula gives, as the search could add and remove atoms; a real contact with less O to draw on could have another barrier", "at electron barriers under 0.37 eV the Fermi level is inside r²SCAN's own conduction band, whose electrons may hold the barrier up", "in its cell the two crystals have mixed, so the interface isn't abrupt: the barrier there is that of the mixed layer found, and not of the contact's own crystal and face, and the interface energy includes the heat of that reaction, as far as this thin cell and short search let it go", "the search could add or remove atoms at the chemical potentials given, as if from a reservoir, and the interface energy includes what that gained; had the two crystals been their only source, with pure elements left over, the same cells would give −2.65 J/m², or less if those elements reacted in turn"]}, "run_times": ["structure search with the learned potential PET-MAD, 3 runs (70 to 138 atoms): 325 to 692 s each on 16 vCPUs (AMD EPYC, Intel Xeon).", "r²SCAN relaxation in our DFT code (70 atoms): 133 s on 16 vCPUs (Intel Xeon).", "r²SCAN single point in our DFT code (70 atoms): 155 s on 16 vCPUs (Intel Xeon)."]}